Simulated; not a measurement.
{"material": "amorphous SiO₂/largely crystalline HfO₂ with an oxide layer of 50% Gd and 50% Ge", "family": "dipole layers between amorphous silica and largely crystalline hafnia", "design": {"dopant": "Ge", "codopant": "Gd", "share": 50}, "added_cations_1e14_per_cm2": {"Gd": 3.63, "Ge": 3.63}, "method": "Learned potentials made this structure. NEP89 quenched the two films, and PET-MAD relaxed them, and then, with every mass set to 25 u, melted the middle of the stack at 5000 K, held it at 3200 K for 4.5 ps, cooled it to 1400 K in 9 ps and then to 100 K, and relaxed it. r²SCAN in VASP at 420 eV (PAW, Γ point, dipole correction) then relaxed it for up to 12 steps, towards 0.12 eV/Å. Atoms tagged 0 stayed where the potentials put them, and those tagged 2 moved as one body. A threshold shift is the vacuum step of a blank, which is the same stack with a layer of HfO₂, less this stack's. The learned potential is poor for open 4f shells, so it melted Y in place of Gd, and only the DFT relaxation tells the two apart. There Gd is trivalent, with its 4f electrons held in the core, so their levels are left out of the gap. Our DFT code has no PAW file of Eu, Gd or Yb with 4f in the core, so VASP calculated these cells. The undoped ones are our DFT code's.", "check_against_measurements": "This method missed its check: for six elements, differences between mean shifts were 0.32 V off, where 0.25 was allowed and predicting no change gives 0.44. That supports a large change's direction, and not its size. The other quantities are unchecked. Measured with Gd alone, in other stacks: about −0.35 V from a cap of unknown dose, though +0.11 V without the gate's silicon overlayer (Caraveo-Frescas et al., Applied Physics Letters, 2012). No measured shift was compared for Ge.", "limits": "There is no silicon channel, gate metal or fixed charge, and the layer was put at the interface by hand. The potentials have no explicit long-range electrostatics. PET-MAD's energies favour large dipoles more than r²SCAN's do, so it probably exaggerates differences between layers. The slab's free faces can set its gap. The melt's height is fixed by an assumed volume for each oxide, which the added thickness mostly repeats.", "note": "This is one small glass. Its step scatters from glass to glass by 0.6 to 1.2 V, depending on the layer, so only the mean of many is a prediction. A state's shares are of its weight inside VASP's PAW spheres, and another division would give other shares.", "zero_of_the_shifts": "The blank only adds HfO₂ to HfO₂, which should shift nothing, yet its vacuum step lies 0.26 ± 0.05 V from that of the stack with no layer, for an unknown cause. So the zero of these shifts is unsure by about that much, and those from the blank were mostly more negative than the measured ones.", "threshold_shift_of_all_cells_V": {"mean": -0.28, "standard_error": 0.069, "cells": 125, "mean_from_the_stack_with_no_layer": -0.024}, "r2SCAN": {"vacuum_step_hafnia_less_silica_eV": -1.231, "slab_gap_eV": 3.967, "highest_filled_state_shares": {"O": 0.94, "Si": 0.0, "Hf": 0.06, "Gd": 0.0, "Ge": 0.0}, "lowest_empty_state_shares": {"O": 0.29, "Si": 0.01, "Hf": 0.45, "Gd": 0.05, "Ge": 0.2}, "threshold_shift_V": 0.06, "largest_force_left_eV_per_angstrom": 0.08, "dopants": {"Gd": {"effective_coordination_number": 4.94, "oxygen_bond_angstrom": 2.28, "share_of_its_oxygens_on_Si": 0.47, "share_of_its_oxygens_on_Hf": 0.58}, "Ge": {"effective_coordination_number": 3.9, "oxygen_bond_angstrom": 1.755, "share_of_its_oxygens_on_Si": 0.07, "share_of_its_oxygens_on_Hf": 0.79}}, "Si_O_Si_bridges": 43, "oxygens_on_one_Si": 10, "O_O_bonds": 0}, "structure_from_the_learned_potentials": {"cell_angstrom": [10.5, 10.5, 29.0], "elements": "O O O O O Si Si O O O O O O O Si O O Si O O O Si Si Si Si O O Si O O O Si O Si O O O O O O O Si O O O Si O Si O O Si Si O O Si O Si O O Si Si O O O Si O Si O O Si O Si Hf Hf Hf Hf Hf O O O O Hf O O Hf O Hf Hf Hf O O O O Hf O Hf O O O O O O O O O O O O O O O Hf Hf O Hf O Hf O O O Hf O Hf O O O O Hf O Hf O Hf Hf Hf O O O O O O O O O Hf Gd O O O O Gd O O Ge Ge O O O O O O Ge O O Gd Gd Ge", "tags": "1110111100111110000111101000101100000110110110000100000100101100011000012121212121222121221112221112222122112112122122121111221111112122122122111111111111111111111111", "positions_angstrom": [[9.145, 0.486, 13.688], [4.123, 8.588, 12.244], [1.918, 4.826, 10.101], [6.349, 4.383, 5.675], [6.849, 8.954, 9.201], [3.482, 2.217, 11.502], [2.046, 4.922, 11.718], [5.29, 5.933, 11.62], [3.03, 7.819, 6.027], [0.044, 4.913, 8.405], [2.74, 10.272, 10.074], [8.288, 2.542, 12.074], [7.303, 9.994, 11.602], [7.592, 4.839, 10.999], [2.698, 8.106, 11.786], [4.617, 9.996, 6.195], [5.6, 1.878, 5.681], [1.66, 4.864, 8.462], [2.139, 3.711, 7.429], [3.23, 3.819, 12.049], [3.815, 9.931, 14.969], [8.42, 1.943, 13.54], [2.486, 8.919, 9.246], [7.954, 4.515, 5.939], [6.637, 6.137, 10.762], [3.749, 8.804, 8.376], [10.024, 2.492, 7.361], [2.183, 3.877, 5.808], [6.539, 2.688, 9.948], [4.959, 3.397, 7.754], [2.47, 6.48, 12.376], [7.833, 3.284, 10.701], [3.728, 3.622, 5.378], [8.817, 10.15, 6.075], [9.662, 0.844, 5.343], [1.021, 2.878, 5.213], [1.15, 9.013, 8.374], [1.553, 9.305, 12.097], [6.399, 6.388, 9.163], [2.187, 6.271, 7.866], [0.877, 4.651, 12.851], [1.479, 0.138, 11.037], [5.723, 0.973, 8.154], [9.263, 8.683, 9.883], [7.866, 8.203, 18.691], [6.803, 7.678, 8.226], [1.872, 5.429, 5.4], [10.202, 9.527, 8.858], [5.679, 7.827, 7.057], [2.4, 7.679, 10.259], [5.149, 3.364, 6.126], [10.038, 2.383, 5.733], [9.385, 9.998, 7.576], [8.171, 4.303, 7.554], [5.798, 0.552, 6.572], [3.992, 2.312, 9.943], [9.48, 3.697, 8.302], [8.848, 3.365, 5.193], [0.195, 0.179, 10.032], [4.233, 8.568, 6.862], [7.761, 8.859, 10.578], [9.127, 3.116, 9.745], [7.244, 10.468, 6.192], [8.555, 5.945, 5.422], [9.135, 7.288, 6.142], [1.931, 1.595, 11.606], [5.295, 2.332, 8.965], [8.223, 7.359, 7.501], [0.26, 7.228, 6.319], [1.817, 6.752, 6.355], [8.934, 8.699, 5.34], [8.655, 9.42, 14.118], [0.926, 1.347, 23.371], [9.897, 8.408, 19.444], [3.52, 3.097, 22.286], [9.894, 4.669, 19.692], [8.769, 6.597, 22.263], [3.627, 2.957, 19.962], [2.404, 4.846, 21.99], [9.535, 1.738, 17.606], [7.649, 4.848, 21.978], [4.563, 5.721, 13.468], [4.891, 3.101, 23.76], [7.333, 10.091, 23.796], [6.185, 1.345, 23.382], [1.613, 1.683, 14.675], [3.521, 6.599, 22.283], [9.034, 4.384, 16.003], [8.767, 10.097, 22.262], [2.078, 3.094, 23.807], [7.478, 7.414, 11.3], [2.224, 2.979, 16.766], [10.097, 7.53, 17.517], [6.186, 4.847, 23.38], [10.136, 3.096, 23.738], [0.93, 4.844, 23.373], [0.774, 2.963, 19.538], [5.769, 4.778, 18.737], [6.916, 1.733, 14.15], [4.931, 1.353, 21.801], [4.931, 8.347, 21.799], [7.334, 6.597, 23.794], [2.076, 6.597, 23.8], [3.475, 10.236, 20.201], [7.65, 8.346, 21.975], [10.178, 1.35, 21.781], [7.059, 3.546, 16.312], [8.778, 3.063, 20.174], [10.178, 8.351, 21.783], [6.068, 10.213, 19.682], [3.236, 8.225, 17.232], [6.187, 8.344, 23.378], [3.112, 1.094, 15.996], [7.334, 3.098, 23.796], [0.93, 8.348, 23.37], [6.482, 2.161, 18.755], [3.519, 10.1, 22.282], [4.89, 10.1, 23.754], [0.628, 10.269, 19.229], [2.075, 10.097, 23.804], [1.509, 6.868, 17.436], [4.936, 7.311, 19.419], [4.851, 1.276, 19.608], [1.63, 10.407, 16.775], [10.137, 6.598, 23.737], [4.89, 6.598, 23.759], [8.694, 6.093, 15.215], [2.436, 9.724, 18.59], [8.546, 4.546, 18.021], [1.68, 3.68, 14.716], [4.622, 2.284, 15.529], [2.393, 3.732, 18.575], [8.767, 3.098, 22.263], [9.874, 1.365, 19.517], [2.402, 1.349, 21.988], [10.178, 4.845, 21.785], [3.307, 5.567, 17.867], [2.405, 8.35, 21.99], [4.928, 4.852, 21.8], [8.861, 10.091, 20.176], [10.134, 10.103, 23.736], [7.649, 1.346, 21.985], [9.237, 6.554, 20.175], [6.431, 8.442, 20.038], [5.543, 10.064, 12.973], [4.493, 7.285, 14.633], [6.008, 6.796, 16.836], [6.003, 4.47, 14.0], [3.239, 4.733, 14.573], [0.133, 6.678, 14.022], [3.78, 0.813, 17.923], [7.088, 9.135, 14.359], [6.932, 3.672, 18.139], [3.365, 8.308, 15.451], [4.492, 1.428, 12.432], [9.522, 8.306, 13.358], [9.283, 2.878, 14.611], [1.732, 7.518, 15.322], [1.519, 7.91, 19.137], [0.918, 5.222, 18.502], [4.97, 6.212, 18.064], [9.205, 9.444, 15.689], [0.468, 4.93, 15.709], [7.902, 7.789, 16.535], [10.347, 0.768, 15.903], [6.003, 3.032, 14.933]]}, "structure_after_r2SCAN": {"cell_angstrom": [10.5, 10.5, 29.0], "elements": "O O O O O Si Si O O O O O O O Si O O Si O O O Si Si Si Si O O Si O O O Si O Si O O O O O O O Si O O O Si O Si O O Si Si O O Si O Si O O Si Si O O O Si O Si O O Si O Si Hf Hf Hf Hf Hf O O O O Hf O O Hf O Hf Hf Hf O O O O Hf O Hf O O O O O O O O O O O O O O O Hf Hf O Hf O Hf O O O Hf O Hf O O O O Hf O Hf O Hf Hf Hf O O O O O O O O O Hf Gd O O O O Gd O O Ge Ge O O O O O O Ge O O Gd Gd Ge", "tags": "1110111100111110000111101000101100000110110110000100000100101100011000012121212121222121221112221112222122112112122122121111221111112122122122111111111111111111111111", "positions_angstrom": [[9.197, 0.407, 13.536], [4.152, 8.556, 12.148], [1.933, 4.788, 10.08], [6.349, 4.383, 5.675], [6.861, 8.952, 9.203], [3.497, 2.209, 11.492], [2.048, 4.893, 11.685], [5.252, 5.863, 11.529], [3.03, 7.819, 6.027], [0.044, 4.913, 8.405], [2.737, 10.265, 10.066], [8.277, 2.518, 12.017], [7.38, 9.976, 11.604], [7.609, 4.843, 10.974], [2.709, 8.076, 11.763], [4.617, 9.996, 6.195], [5.6, 1.878, 5.681], [1.66, 4.864, 8.462], [2.139, 3.711, 7.429], [3.27, 3.823, 12.02], [3.883, 9.818, 14.859], [8.452, 1.852, 13.439], [2.483, 8.913, 9.237], [7.954, 4.515, 5.939], [6.616, 6.111, 10.722], [3.749, 8.804, 8.376], [10.024, 2.492, 7.361], [2.183, 3.877, 5.808], [6.53, 2.706, 9.926], [4.959, 3.397, 7.754], [2.468, 6.444, 12.336], [7.83, 3.286, 10.67], [3.728, 3.622, 5.378], [8.817, 10.15, 6.075], [9.662, 0.844, 5.343], [1.021, 2.878, 5.213], [1.15, 9.013, 8.374], [1.591, 9.301, 12.104], [6.398, 6.372, 9.128], [2.187, 6.271, 7.866], [0.875, 4.585, 12.788], [1.489, 0.128, 11.042], [5.723, 0.973, 8.154], [9.28, 8.646, 9.868], [7.836, 8.201, 18.48], [6.803, 7.678, 8.226], [1.872, 5.429, 5.4], [10.202, 9.527, 8.858], [5.679, 7.827, 7.057], [2.368, 7.668, 10.24], [5.149, 3.364, 6.126], [10.038, 2.383, 5.733], [9.385, 9.998, 7.576], [8.171, 4.303, 7.554], [5.798, 0.552, 6.572], [3.992, 2.292, 9.934], [9.48, 3.697, 8.302], [8.848, 3.365, 5.193], [0.192, 0.163, 10.048], [4.233, 8.568, 6.862], [7.789, 8.83, 10.571], [9.132, 3.102, 9.734], [7.244, 10.468, 6.192], [8.555, 5.945, 5.422], [9.135, 7.288, 6.142], [1.947, 1.595, 11.586], [5.289, 2.331, 8.956], [8.223, 7.359, 7.501], [0.26, 7.228, 6.319], [1.817, 6.752, 6.355], [8.934, 8.699, 5.34], [8.723, 9.319, 13.902], [0.889, 1.305, 23.145], [9.852, 8.361, 19.224], [3.483, 3.056, 22.06], [9.853, 4.64, 19.499], [8.732, 6.555, 22.037], [3.583, 2.878, 19.768], [2.367, 4.804, 21.765], [9.491, 1.75, 17.411], [7.612, 4.806, 21.753], [4.541, 5.572, 13.362], [4.854, 3.06, 23.534], [7.296, 10.05, 23.57], [6.148, 1.304, 23.157], [1.659, 1.623, 14.519], [3.484, 6.557, 22.058], [9.05, 4.28, 15.875], [8.73, 10.055, 22.036], [2.041, 3.053, 23.582], [7.416, 7.404, 11.278], [2.197, 2.858, 16.635], [10.064, 7.407, 17.335], [6.149, 4.805, 23.154], [10.098, 3.055, 23.512], [0.893, 4.803, 23.147], [0.718, 2.902, 19.338], [5.698, 4.63, 18.507], [6.965, 1.596, 14.071], [4.893, 1.312, 21.575], [4.894, 8.306, 21.574], [7.297, 6.556, 23.568], [2.039, 6.556, 23.574], [3.408, 10.189, 19.997], [7.613, 8.305, 21.75], [10.141, 1.309, 21.556], [7.086, 3.451, 16.147], [8.735, 3.026, 19.962], [10.141, 8.309, 21.557], [5.994, 10.126, 19.543], [3.241, 8.121, 17.112], [6.15, 8.303, 23.152], [3.135, 0.992, 15.818], [7.297, 3.056, 23.57], [0.892, 8.306, 23.145], [6.461, 2.048, 18.57], [3.482, 10.058, 22.057], [4.853, 10.058, 23.529], [0.557, 10.244, 18.909], [2.038, 10.056, 23.578], [1.481, 6.782, 17.279], [4.937, 7.181, 19.262], [4.811, 1.202, 19.408], [1.683, 10.271, 16.538], [10.1, 6.556, 23.512], [4.853, 6.557, 23.534], [8.683, 5.949, 15.025], [2.393, 9.653, 18.392], [8.51, 4.526, 17.853], [1.675, 3.605, 14.661], [4.647, 2.183, 15.422], [2.346, 3.663, 18.416], [8.73, 3.056, 22.037], [9.822, 1.327, 19.316], [2.365, 1.308, 21.762], [10.141, 4.804, 21.559], [3.261, 5.47, 17.682], [2.368, 8.309, 21.764], [4.891, 4.81, 21.574], [8.842, 10.056, 19.968], [10.097, 10.061, 23.511], [7.612, 1.305, 21.759], [9.179, 6.518, 19.967], [6.404, 8.362, 19.842], [5.561, 10.021, 12.948], [4.49, 7.172, 14.469], [5.955, 6.707, 16.655], [5.992, 4.328, 13.825], [3.236, 4.638, 14.523], [0.092, 6.612, 13.896], [3.767, 0.711, 17.736], [7.17, 9.037, 14.282], [6.934, 3.568, 17.972], [3.389, 8.193, 15.332], [4.505, 1.44, 12.442], [9.518, 8.23, 13.043], [9.327, 2.79, 14.491], [1.747, 7.423, 15.188], [1.452, 7.876, 18.947], [0.922, 5.178, 18.403], [4.93, 6.102, 17.884], [9.384, 9.251, 15.428], [0.473, 4.863, 15.664], [7.864, 7.705, 16.302], [10.368, 0.68, 15.75], [6.022, 2.913, 14.793]]}, "run_times": ["melt and quench of 2 cells with the learned potential PET-MAD, 64 runs (166 atoms): 2,104 to 4,694 s each on 4 vCPUs (AMD EPYC, Intel Xeon).", "r²SCAN relaxation in VASP, 128 runs (166 atoms): 551 to 18,823 s each on 16 vCPUs (AMD EPYC, Intel Xeon).", "HSE06 single point in VASP, 4 runs (166 atoms): 1,430 to 2,333 s each on 16 vCPUs (AMD EPYC, Intel Xeon)."]}